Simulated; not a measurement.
{"formula": "CdSiP2", "space_group": "I-42d", "property": "the gap and the moments in HISS, a hybrid with two range separations", "method": {"name": "a middle-range hybrid, starting from the crystal as relaxed in r²SCAN", "program": "dft", "run_in": "HISS", "in_general": "HISS has exact exchange only at middle range (Lucero et al., 2012). Spin–orbit coupling and zero-point motion are left out. Allowing for those, in our tests it usually beat HSE06 in main-group semiconductors above 1.5 eV (tetrahedral ones mostly within 0.3), copper and silver halides, and wide-gap ionic crystals, though there it stays too narrow. Narrower gaps were too wide, and transition-metal oxides' by up to 3 eV. The DFT code gives the levels and the moments, and our own scripts find the band edges among them.", "caveats": ["The authors of HISS fitted its three parameters partly to the band gaps of a small set of solids, and this crystal may have been among them."]}, "notes": ["The DFT code calculated the crystal as relaxed in r²SCAN, with no atom moved, in HISS, which has exact exchange only at middle range, on PBE: at most 36%, where two electrons are 0.8 Å apart, and none where they meet or are far apart."], "structure": {"cell": {"a": 5.696, "c": 10.476}, "sites": [["Cd", "4a", 0, 0, 0], ["Si", "4b", 0, 0, 0.5], ["P", "8d", 0.2963, 0.25, 0.125]], "relaxed_in": "r²SCAN", "starting_structure": "a calculated one from the Open Quantum Materials Database"}, "values": {"band_gap_by_HISS_in_eV": 2.27, "excess_of_the_least_direct_gap_over_the_band_gap_by_HISS_in_eV": 0}, "notes_on_the_results": {"notes": ["Band gap (HISS): 2.27 eV, direct, at Γ. r²SCAN's own gap is 1.60 eV, and direct."]}, "run_times": {"this_calculation": ["HISS single point with band energies (8 atoms, 75 k-points, bands at 3 k-points): 47 s on 16 vCPUs (AMD EPYC)."]}}